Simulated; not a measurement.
{"formula": "CuInS2", "space_group": "Pnma", "property": "elastic stiffness", "method": {"name": "r²SCAN, from the stresses under strains of about 1% with the atoms relaxed, at 0 K", "program": "dft", "known_error": "In our tests of r²SCAN on semiconductors and insulators without moments, the bulk modulus was typically 6% from the measured one (167 crystals), and the shear modulus 4%, mostly too high (57)."}, "notes": ["The constants are the independent ones, in Voigt's notation, with x along a and y in the plane of a and b.", "The first three moduli are a polycrystal's, as Hill's means of Reuss's and Voigt's bounds, and they give the sound speeds and the Debye temperature. The hydrostatic bulk modulus is a single crystal's, in the limit of zero pressure. The minimum conductivity is Cahill's estimate of what vibrations alone would carry in the same solid fully disordered, at high temperature, and isn't the crystal's.", "An elastically stable crystal can still have unstable vibrations.", "The remaining notes are on the crystal's structure and ground state.", "r²SCAN puts Cu's and Ag's filled d levels too high, so such a compound's gap is typically 0.6 to 1.1 eV too narrow, and can close."], "structure": {"cell": {"a": 12.884, "b": 3.835, "c": 6.325}, "sites": [["Cu", "4c", 0.0583, 0.25, 0.0708], ["In", "4c", 0.3599, 0.25, 0.0218], ["S", "4c", 0.0353, 0.25, 0.7269], ["S", "4c", 0.2008, 0.25, 0.2727]], "relaxed_in": "r²SCAN", "starting_structure": "a calculated one from the Open Quantum Materials Database"}, "values": {"bulk_modulus_GPa": 77.3, "shear_modulus_GPa": 30.0, "young_modulus_GPa": 79.7, "poisson_ratio": 0.33, "elastically_stable": true, "elastic_constants_GPa": {"C11": 108, "C12": 59.6, "C13": 52.0, "C22": 115, "C23": 51.9, "C33": 150, "C44": 25.4, "C55": 31.5, "C66": 26.7}, "density_g_per_cm3": 5.15, "hydrostatic_bulk_modulus_GPa": 76.8, "bulk_modulus_bounds_GPa": [76.8, 77.7], "shear_modulus_bounds_GPa": [29.3, 30.6], "universal_anisotropy_index": 0.23, "bulk_over_shear_modulus": 2.58, "young_moduli_along_x_y_z_GPa": [71.9, 77.4, 118], "linear_compressibilities_along_x_y_z_per_TPa": [5.17, 4.53, 3.31], "longitudinal_sound_speed_km_per_s": 4.77, "transverse_sound_speed_km_per_s": 2.41, "mean_sound_speed_km_per_s": 2.7, "debye_temperature_K": 299, "minimum_lattice_thermal_conductivity_W_per_m_K": 0.74}, "measured": ["Measured on CuInS2 (roquesite, I-42d): Debye temperature 273 K (extrapolated to 0 K).", "Measured on CuInS2 (I-42d): Debye temperature 273 K (T -> 0 K).", "Measured on CuInS2 (chalcopyrite, I-42d): Debye temperature 264 K.", "Measured on CuInS2 (chalcopyrite, I-42d): bulk modulus 71.1 GPa.", "Measured on CuInS2 (I-42d): bulk modulus 75 GPa.", "Measured on CuInS2 (chalcopyrite, I-42d): density 4.75 g/cm³."], "ground_state": {"method": "r²SCAN", "program": "dft", "energy_above_hull_meV_per_atom": 66, "magnetic_order": "none"}, "notes_on_the_results": {"notes": ["The remaining notes are on the crystal's structure and ground state.", "The crystal lies 66 meV per atom above another structure of this formula, a measured one (COD 9009929) in space group I-42d."]}, "run_times": {"this_property": ["r²SCAN relaxation in a fixed cell for the elastic constants, 7 runs (16 atoms, 160 k-points, 5 steps): 15 to 59 s each on 16 vCPUs, summing to 3.5 min."]}}